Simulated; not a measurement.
{"formula": "C18H28CoF6O6", "space_group": "P-1", "property": "relaxed structure and formation energy", "method": {"name": "r²SCAN+rVV10", "program": "dft", "known_error": "On molecular and organic crystals with hydrogen in our tests, none with a Hubbard U, it put 14 formation energies 0.1 eV per atom below their measured enthalpies, and made volumes 5% too small, on average. Its competing phases and elements may have used any of our builds. Put on one zero, their energies agreed within 0.13 meV per atom in nine of ten, but about one magnetic run in fifty ended in another state."}, "notes": ["The hull is built from a list of measured and predicted phases of these elements, in the same method. Most of those were relaxed by a learned potential and then loosely by DFT, which in a few left the potential's cell as it was.", "In our tests the cohesive energies of 22 transition metals missed by 0.4 eV per atom on average, and a compound carries its elements' errors in proportion.", "The formation energy leaves out zero-point energy, which matters with so much hydrogen.", "The cohesive energy is relative to free atoms, and not to free molecules.", "An organic compound can lie far above the hull and still keep, since its bonds change only over high barriers.", "The groups are judged by their atoms' distances, and leave out bonds to metals.", "A label such as H1 counts that element's sites, in the structure's order.", "Our list of phases has no other structure of this formula, so none was compared.", "Without a U, the gap in r²SCAN+rVV10 of a compound with moments on an open d shell can be several times too narrow.", "r²SCAN+rVV10 can choose the wrong magnetic order, or give one to a crystal that really has none."], "caution": "Some of these results are doubtful; see the notes after them.", "values": {"formation_energy_eV_per_atom": -0.552, "energy_above_hull_meV_per_atom": 201, "cohesive_energy_eV_per_atom": 4.48, "band_gap_eV": 1.7, "gap_is_direct": false, "least_direct_gap_eV": 1.71, "density_g_per_cm3": 1.63, "volume_Å3_per_atom": 8.84, "magnetic_order": "ferromagnetic", "kind_of_order_is_decided_in_this_method": false, "net_moment_μB_per_formula_unit": 3.0, "covalent_groups_of_non_metals_per_formula_unit": {"C8H10F3O2": 2, "CH4O": 2}, "dimensions_of_bonding": 0, "is_polar": false, "nearest_neighbours_Å": {"H–O": 0.98, "H–C": 1.08, "C–O": 1.26, "C–F": 1.34, "C–C": 1.38, "Co–O": 2.01}, "neighbours": {"Co": "6 O (2 at 2.01, 2 at 2.03 and 2 at 2.11 Å) [CoO₆ octahedron]", "H1, H2, H3, H4, H5, H6, H7, H8, H9, H10, H11, H12 and H13": "1 C at 1.08 to 1.09 Å", "H14": "1 O at 0.98 Å, facing 1 O at 1.82 Å (O–H···O 172°)", "C1 and C5": "1 O at 1.26 to 1.28 Å and 2 C at 1.38 to 1.53 Å", "C2": "1 H at 1.08 Å and 2 C at 1.38 and 1.42 Å (C–C–C 125°)", "C3, C8 and C9": "3 H at 1.09 Å and 1 C at 1.53 to 1.54 Å", "C4": "3 F (1 at 1.34 and 2 at 1.35 Å) and 1 C at 1.53 Å", "C6": "3 H at 1.09 Å and 1 O at 1.43 Å", "C7": "4 C (3 at 1.53 and 1 at 1.54 Å)", "O1 and O2": "1 C at 1.26 to 1.28 Å and 1 Co at 2.01 to 2.03 Å (C–O–Co 119 to 126°)", "O3": "1 H at 0.98 Å, 1 C at 1.43 Å and 1 Co at 2.11 Å (C–O–Co 122°)", "F1, F2 and F3": "1 C at 1.34 to 1.35 Å"}, "lowest_mixture_of_other_formulas": [{"formula": "(H3O)F", "space_group": "Pnma", "share_of_atoms": 0.339, "formation_energy_eV_per_atom": -1.363, "structure_is_from": "the Materials Project"}, {"formula": "CH4", "space_group": "I-43m", "share_of_atoms": 0.254, "formation_energy_eV_per_atom": -0.258, "structure_is_from": "the Materials Project"}, {"formula": "C", "share_of_atoms": 0.254}, {"formula": "CoF2·4H2O", "space_group": "Pca2_1", "share_of_atoms": 0.127, "formation_energy_eV_per_atom": -1.322, "structure_is_by_analogy": true}, {"formula": "CoF2", "space_group": "P4_2/mnm", "share_of_atoms": 0.025, "formation_energy_eV_per_atom": -2.26, "structure_is_from": "the Materials Project"}], "energy_above_that_mixture_meV_per_atom": 201}, "structure": {"cell": {"a": 5.316, "b": 8.56, "c": 11.805, "alpha": 78.79, "beta": 81.74, "gamma": 88.29}, "sites": [["Co", "1a", 0, 0, 0], ["H", "2i", 0.0578, 0.4356, 0.6697], ["H", "2i", 0.0341, 0.3104, 0.5685], ["H", "2i", 0.0881, 0.6443, 0.0465], ["H", "2i", 0.142, 0.9896, 0.6309], ["H", "2i", 0.2696, 0.4598, 0.5374], ["H", "2i", 0.2732, 0.6422, 0.9086], ["H", "2i", 0.3446, 0.9047, 0.39], ["H", "2i", 0.3649, 0.7225, 0.4887], ["H", "2i", 0.341, 0.7275, 0.23], ["H", "2i", 0.4036, 0.4057, 0.79], ["H", "2i", 0.3758, 0.557, 0.3392], ["H", "2i", 0.421, 0.6089, 0.0379], ["H", "2i", 0.4109, 0.1283, 0.5202], ["H", "2i", 0.4834, 0.8683, 0.9492], ["C", "2i", 0.0832, 0.1023, 0.2102], ["C", "2i", 0.0909, 0.0037, 0.7201], ["C", "2i", 0.1662, 0.3723, 0.607], ["C", "2i", 0.1859, 0.2319, 0.2639], ["C", "2i", 0.2023, 0.1315, 0.7567], ["C", "2i", 0.2719, 0.6741, 0.9939], ["C", "2i", 0.3575, 0.2569, 0.6655], ["C", "2i", 0.4766, 0.8164, 0.4281], ["C", "2i", 0.4787, 0.6503, 0.2745], ["O", "2i", 0.1715, 0.1513, 0.8605], ["O", "2i", 0.1783, 0.1103, 0.1037], ["O", "2i", 0.3073, 0.8414, 0.9828], ["F", "2i", 0.0751, 0.235, 0.3732], ["F", "2i", 0.1523, 0.3767, 0.1989], ["F", "2i", 0.4377, 0.2138, 0.2674]], "relaxed_in": "r²SCAN+rVV10", "before_relaxation": {"source": "a measured one from the Crystallography Open Database", "space_group": "P-1", "cell": {"a": 5.439, "b": 8.718, "c": 12.017, "alpha": 78.84, "beta": 80.57, "gamma": 87.95}, "sites": [["Co", "1a", 0, 0, 0], ["H", "2i", 0.0551, 0.4168, 0.6645], ["H", "2i", 0.0648, 0.3077, 0.571], ["H", "2i", 0.1232, 0.647, 0.0433], ["H", "2i", 0.1436, 0.9973, 0.6434], ["H", "2i", 0.2554, 0.4501, 0.5492], ["H", "2i", 0.2823, 0.6535, 0.918], ["H", "2i", 0.3678, 0.8919, 0.3836], ["H", "2i", 0.3698, 0.7313, 0.4744], ["H", "2i", 0.3831, 0.7155, 0.2314], ["H", "2i", 0.3886, 0.404, 0.7822], ["H", "2i", 0.4023, 0.5652, 0.33], ["H", "2i", 0.4195, 0.6257, 0.0284], ["H", "2i", 0.4262, 0.1376, 0.5334], ["H", "2i", 0.458, 0.866, 0.951], ["C", "2i", 0.0746, 0.0953, 0.2103], ["C", "2i", 0.0937, 0.009, 0.7208], ["C", "2i", 0.1649, 0.3684, 0.6076], ["C", "2i", 0.1715, 0.2223, 0.2639], ["C", "2i", 0.1998, 0.1348, 0.7579], ["C", "2i", 0.2814, 0.6798, 0.9938], ["C", "2i", 0.3518, 0.2599, 0.6676], ["C", "2i", 0.4742, 0.813, 0.4224], ["C", "2i", 0.4978, 0.6457, 0.2725], ["O", "2i", 0.1686, 0.1516, 0.8601], ["O", "2i", 0.17, 0.1055, 0.1042], ["O", "2i", 0.3096, 0.8452, 0.9815], ["F", "2i", 0.0676, 0.2205, 0.3725], ["F", "2i", 0.1323, 0.3643, 0.204], ["F", "2i", 0.417, 0.2084, 0.263]]}}, "measured": ["Measured at 100 K: a = 5.439 Å, b = 8.718 Å, c = 12.017 Å, α = 78.84°, β = 80.57° and γ = 87.95° (Lerach et al., Acta Crystallographica E, 2007; COD 2215790). The relaxed volume is 5.4% smaller. In the measured cell, the relaxed fractional coordinates put every atom but H within 0.16 Å of its measured place, and every H within 0.25 Å. A measured place of H is often rough, above all where it was found with X-rays, which hardly see H and put it too near the atom that it is bonded to."], "notes_on_the_results": {"notes": ["DFT reaches this structure both by itself and after a learned potential has taken the relaxation's first steps. No distortion of lower symmetry was looked for, except any that an order of spins or orbitals brings, so the crystal may be unstable against one.", "The lowest orders that were compared lie within 1 meV per magnetic atom of each other, so in this method the crystal would order only below about 10 K, if at all, unless other pairs of spins couple more strongly.", "Its volume ends 5% smaller than in the measured structure from which it began. The calculation leaves out thermal and zero-point expansion.", "The strongest bonds, judged by their lengths, form separate CoH₂₈C₁₈O₆F₆ groups, and the shortest contact between those is H–O at 1.82 Å. Between atoms other than H it is O–O at 2.79 Å.", "The formation energy is relative to ferromagnetic fcc Co (lower in r²SCAN+rVV10 than its usual form), H₂ molecules, graphite, O₂ molecules and F₂ molecules.", "The magnetic order is undecided, since the lowest states are too close to rank with confidence.", "The band gap is indirect, from the zone-boundary point k = (0, 0, 0.5) to the zone-boundary point k = (0.5, 0, 0). Both edges of the gap belong to the minority spin. The least direct gap within one spin lies at the zone-boundary point k = (0, 0.5, 0.5). Here k is in the reciprocal axes of the conventional cell."]}, "run_times": {"relaxation_and_ground_state": ["The learned potential PET-OMat, first guess at the structure, which DFT may not use (59 atoms): 39 s on 4 vCPUs (AMD EPYC).", "r²SCAN+rVV10 single point, 17 runs: from 6 s (59 atoms, 16 k-points, light settings) to 45 s (59 atoms, 96 k-points, spin-polarised) on 16 vCPUs, summing to 4.5 min.", "r²SCAN+rVV10 relaxation, 8 runs (spin-polarised): from 15 s (59 atoms, 20 k-points, 2 steps) to 1.7 min (118 atoms, 48 k-points, 2 steps) on 16 vCPUs, summing to 6.2 min.", "r²SCAN+rVV10 single point with band energies, 2 runs (59 atoms, 96 k-points, spin-polarised): 59 s (bands at 83 k-points) and 70 s (bands at 106 k-points) on 16 vCPUs (AMD EPYC).", "Together these used 3.5 vCPU-hours."]}}